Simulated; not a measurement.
{"formula": "LaIrGe3", "space_group": "I4mm", "property": "phonon-limited electrical resistivity", "method": {"name": "Harmonic phonons and their coupling to the electrons by linear response in PBEsol, with spin–orbit coupling, and then the Boltzmann equation, whose result our own script scales to the converged plasma energy", "program": "dft", "known_error": "In our tests on 16 heavy metals it gave 0.6 to 1.3 times the measured resistivities, and typically 0.85 times."}, "notes": ["The mesh of phonons stands for a supercell 12 Å wide. The electrons' smearing of 0.4 eV, with which the phonons were calculated, can hide a weak charge-density wave. For the sums over the Fermi surface, the phonons and their coupling were interpolated onto a much denser mesh.", "The resistivity that is given without an axis is the inverse of the conductivity's mean over directions, the mean free path is a mean too, and the plasma energy a root mean square.", "In our tests on 19 superconductors, which were without spin–orbit coupling, λ in PBEsol missed the value inferred from experiment by a factor of 1.4 on average.", "It's in PBEsol since we don't run r²SCAN's linear response with spin–orbit coupling."], "caution": "Some of these results are doubtful; see the notes after them.", "values": {"resistivity_300K_microohm_cm": 27, "resistivity_by_axis_300K_microohm_cm": {"a": 30, "c": 23}, "resistivity_rise_300K_percent_per_K": 0.36, "resistivity_77K_microohm_cm": 4.6, "resistivity_of_8nm_wire_along_best_of_three_axes_300K_microohm_cm": 40, "current_weighted_mean_free_path_300K_nm": 8.6, "drude_lifetime_300K_fs": 14, "electronic_thermal_conductivity_by_wiedemann_franz_300K_W_per_m_K": 27, "plasma_energy_eV": 3.6, "plasma_energy_by_axis_eV": {"a": 3.4, "c": 3.9}, "root_mean_square_fermi_speed_1e6_m_per_s": 0.57, "states_of_both_spins_at_fermi_level_per_eV_per_atom": 0.3, "electron_phonon_coupling_lambda": 0.31, "transport_electron_phonon_coupling": 0.3, "phonon_energy_below_which_half_of_the_transport_coupling_lies_meV": 14, "phonon_energy_below_which_half_of_the_resistivity_at_77K_lies_meV": 12}, "structure": {"cell": {"a": 4.452, "c": 10.092}, "sites": [["La", "2a", 0, 0, 0], ["Ir", "2a", 0, 0, 0.3397], ["Ge", "2a", 0, 0, 0.5781], ["Ge", "4b", 0, 0.5, 0.2365]], "relaxed_in": "r²SCAN", "starting_structure": "a calculated one from the Materials Project"}, "ground_state": {"method": "r²SCAN", "program": "dft", "energy_above_hull_meV_per_atom": 0, "magnetic_order": "none"}, "notes_on_the_results": {"notes": ["The values aren't for the structure given, but for the one to which it relaxes again in PBEsol without spin–orbit coupling, where its volume is 2.2% smaller.", "In μΩ cm, the resistivity is 1207 times the transport coupling, λ_tr, over the square of the plasma energy in eV, times 0.96 for how fully 300 K excites the phonons, and times 0.99 for the rest: the current favours the states that scatter least, and the bands change within kT of the Fermi level. The rise with temperature and the value at 77 K are by Ziman's formula, which at 77 K lay 10 to 80% above the full Boltzmann equation in our tests.", "The wire is a square one along c, the best of three directions at right angles, whose walls scatter every electron diffusely. Wires in other directions may differ: in our two tests on cubic metals, they gave up to 7% more in NiAl, and about twice as much in ReO₃.", "The mean free path isn't scaled to the converged plasma energy, and its convergence with the mesh for the Fermi surface wasn't checked. With an eighth of the points on the mesh for the Fermi surface, the resistivity comes out within 1%, and the wire's differs by under 1%. The full mesh's density of states is within 3% of the converged one. The phonons' own mesh wasn't refined. At q = (0.5, 0, 0.5) in the reciprocal axes of the cell that is given, where a distortion would double the primitive cell, the phonons are merely interpolated, so an instability there could be missed."]}, "run_times": {"this_property": ["PBEsol single point, 2 runs (5 atoms): 3 s (5×5×5 k-mesh) and 13 s (864 k-points) on 4 vCPUs.", "PBEsol relaxation (5 atoms, 400 k-points, 6 steps): 23 s on 4 vCPUs (Intel Xeon Platinum 8124M).", "PBEsol+SOC DFPT electron–phonon coupling with its ground state, Boltzmann resistivity and Eliashberg equations (5 atoms, 432 k-points, 16-point q-mesh, 8,192-point fine k- and q-mesh): 1.9 h on 60 vCPUs (Intel Xeon).", "Together these used 114 vCPU-hours."]}}